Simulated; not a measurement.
{"step": "AlI* → Al* + I*", "face": "RhAl(110)", "about": "Part of a network of reactions for the thermal atomic layer deposition of RhAl on itself. The slab was cut from the crystal at rev-vdW-DF2's lattice (a = 2.990 Å), and is 6.4 Å thick, with its lowest 50% of atoms held and Al and Rh outermost. In rev-vdW-DF2 it had the lowest surface energy of 8 endings of 5 low-index faces that aren't polar, each in its smallest cell, at chemical potentials midway between those of the film's equilibria with its two neighbouring solids. In rev-vdW-DF2's tests of this slab with Cl, CO and an adatom, a finer k-mesh than the energies' moved an energy of adsorption by up to 0.04 eV (2.3%), a wider cell (where the site was the same) by 0.009 eV (0.5%), and more held layers by 0.06 eV (3.7%), where the percentages are of those energies' mean size.", "method": "Plane-wave PAW DFT in our DFT code. rev-vdW-DF2 made the structures and vibrations, from starts that learned potentials proposed, and r²SCAN+rVV10, optB88-vdW and RPBE are single points on those structures. optB88-vdW is close kin to rev-vdW-DF2, so their agreement shows little, and RPBE has no dispersion, so it binds large fragments too weakly. A star marks what is adsorbed. Each fragment is alone in its cell on a clean face, where a film that grows is crowded and rough. Energies are electronic, with no zero-point energy unless they say so. The slab is Al32Rh32, with its lowest 32 atoms held, in a cell of 1.01 nm² by 25 Å, with a dipole correction. Its k-mesh is 2×2 shifted for structures and 3×3 for energies, which are extrapolated from a Gaussian smearing of 0.2 eV. Each energy had a search for lower electronic states. rev-vdW-DF2's also tested for a magnet, and the other methods have spin only where it found one. Wavenumbers are with the slab held still, so by the reduced mass the stretch of a bond to one of its atoms is too low, by up to about half where that atom is much the lighter. Reactants and products are each at their lowest found, and apart, from runs that aren't among those timed here. Free molecules and solids were relaxed in rev-vdW-DF2 too, in cells and meshes of their own, and each method has one cutoff for them and the slab. Atoms count as bonded within 1.22 times the sum of their covalent radii plus 0.1 Å, and hollows of different stacking aren't told apart.", "search": "The learned potential PET-MAD began 18 scans and 40 guesses with the bonds half made, and refined the lowest, which it also tried at 24 other places. Another learned potential climbed from 32 copies of the lowest tops. DFT tried 2 of the lowest paths, and a lower one may exist. Moves between sites and conformers are taken to be faster than the step. One calculator jumped between all these structures, which is the likely cause of any warning on its trajectory's energy.", "known_errors": ["Against 15 barriers of small molecules on Ru, Rh, Ir and NiAl, derived from measurements (three are those of functionals that match molecular beams, one of them RPBE), the mean absolute error was 0.41 eV (46% of the mean size) in rev-vdW-DF2, 0.50 (55%) in r²SCAN+rVV10, 0.35 (39%) in optB88-vdW and 0.16 (18%) in RPBE. On average rev-vdW-DF2 put the 7 from the gas 0.56 eV (77%) too low, the 5 splittings on the surface 0.29 eV (31%) too low and the 3 recombinations 0.28 eV (22%) too high. In rev-vdW-DF2, 29 differences between them of over 0.2 eV (0.87 on average) were 58% off, and 86% had the right sign. So rev-vdW-DF2 missed our pass mark (0.2 eV and 25%, with differences under 50% off and 85% right in sign). RPBE met it. Trends between faces are barely tested. No measured case had a halogen, a precursor or a large ligand, or was on Mo or a silicide.", "In all 26 whole reactions that were checked against tabulated enthalpies (of metal halides, carbonyls and RuO₄), all four methods put the way from the gaseous precursor to the film too far uphill, by a mean 1.6 to 1.9 eV a molecule (47% to 57% of the mean size). Their spread doesn't show this error, and how it's shared among the steps is unknown.", "A random 162 steps were searched again on PET-MAD alone, about three times as hard and from another seed. In rev-vdW-DF2 its top was over 0.1 eV lower (about 14% of a typical barrier) in 24, and that much higher in 11. Only 10 of the lower ones were converged saddles that lead to the products, and those were at most 0.5 eV lower.", "As a test of the program alone, VASP made r²SCAN+rVV10 single points on the same structures for 1099 steps of smaller fragments without spin. Its barriers differed from our DFT code's by a mean 0.004 eV (0.6% of their mean size), and by at most 0.03."], "outcome": "The top is a saddle that was converged on DFT's forces, with a negative curvature along its mode. DFT relaxations from its two sides gave the structures before and after it. Those could stop at 0.05 eV/Å, so either may be a shelf and no true minimum.", "top_above_the_reactants_eV": {"rev-vdW-DF2": 0.44, "r²SCAN+rVV10": 0.5, "optB88-vdW": 0.46, "RPBE": 0.71, "range": "0.27 eV, 51% of their mean size (0.06 eV without RPBE)"}, "top_above_the_free_molecule_eV": {"rev-vdW-DF2": -2.66, "r²SCAN+rVV10": -3.12, "optB88-vdW": -2.57, "RPBE": -1.98, "range": "1.14 eV, 44% of their mean size (0.55 eV without RPBE)", "signs": "agree"}, "reaction_energy_eV": {"rev-vdW-DF2": 0.01, "r²SCAN+rVV10": 0.03, "optB88-vdW": 0.09, "RPBE": 0.42, "range": "0.41 eV, 298% of their mean size (0.08 eV without RPBE)", "signs": "too near zero to tell"}, "rates": {"about": "By transition-state theory, at kT/h over the highest in free energy of the top and the two sides, with no tunnelling, diffusion or count of equivalent paths. Where two fragments meet, a constant is per site, and is to be multiplied by both coverages. The adsorbate's atoms vibrate harmonically on a rigid slab, with imaginary modes and those under 50 cm⁻¹ raised to that, which understates the entropy of what is loosely bound.", "°C": [200, 300, 400], "forward": {"rev-vdW-DF2_zero_point_change_to_the_top_eV": -0.01, "rev-vdW-DF2_prefactor_over_the_top_at_300_°C_per_s": "1.7e+12", "log10_rate_constant_per_s": {"rev-vdW-DF2": [7.6, 8.4, 9.0], "r²SCAN+rVV10": [7.0, 7.9, 8.5], "optB88-vdW": [7.3, 8.2, 8.8], "RPBE": [4.8, 6.1, 7.0], "range": [2.8, 2.3, 2.0], "range_without_RPBE": [0.6, 0.5, 0.5]}}, "backward": {"rev-vdW-DF2_zero_point_change_to_the_top_eV": 0.0, "rev-vdW-DF2_prefactor_over_the_top_at_300_°C_per_s": "1.9e+12", "log10_rate_constant_per_s": {"rev-vdW-DF2": [7.6, 8.4, 9.0], "r²SCAN+rVV10": [7.2, 8.1, 8.7], "optB88-vdW": [8.3, 9.0, 9.5], "RPBE": [9.3, 9.8, 10.2], "range": [2.1, 1.7, 1.5], "range_without_RPBE": [1.1, 0.9, 0.8]}}, "from_the_gas": {"about": "Of an ideal gas that is trapped at every collision, and then either leaves or takes this step, on 15 sites a nm².", "collisions_per_site_and_s_at_10_Pa": [6500.0, 5900.0, 5500.0], "log10_chance_per_collision": {"rev-vdW-DF2": [0.0, 0.0, 0.0], "r²SCAN+rVV10": [0.0, 0.0, 0.0], "optB88-vdW": [0.0, 0.0, 0.0], "RPBE": [0.0, 0.0, 0.0], "range": [0.0, 0.0, 0.0], "range_without_RPBE": [0.0, 0.0, 0.0]}}}, "in_rev-vdW-DF2": {"apart": {"AlI*": "Al to 2 Al and 2 Rh", "Al*": "Al to 2 Al and 2 Rh", "I*": "I to 1 Al and 2 Rh"}, "along_the_path": {"before": {"eV_against_the_top_on_the_structures_mesh": -0.42, "parting_Al1–I2_Å": 2.48, "bonded": "Al to 2 Al and 2 Rh"}, "top": {"eV_against_the_top_on_the_structures_mesh": 0.0, "parting_Al1–I2_Å": 2.74, "bonded": "Al to 2 Al and 2 Rh; I to 1 Al"}, "after": {"eV_against_the_top_on_the_structures_mesh": -0.41, "parting_Al1–I2_Å": 3.8, "bonded": "Al to 2 Al and 2 Rh; I to 1 Al and 2 Rh"}}, "at_the_top": {"bonds_to_the_slab_Å": {"Al1–Rh(s)": [2.42, 2.43], "Al1–Al(s)": [2.7, 3.06], "I2–Al(s)": [3.08]}, "own_bonds_Å": {"Al1–I2": 2.74}, "bader_charge_e": 0.71, "bader_charges_e": {"Al1": 1.31, "I2": -0.6}, "work_function_eV": {"clean": 5.05, "with_it": 4.78}, "d_band_centre_of_the_bonded_atoms_when_clean_eV": -1.61, "largest_move_of_a_slab_atom_Å": 0.18, "wavenumbers_cm-1": "35i 22 76 184 214 307", "structure_Å": "Al1 0.00 0.00 1.78; I2 2.06 -1.45 2.85; Al(s) 1.53 -1.09 -0.16; Al(s) -2.03 1.43 -0.02; Rh(s) 0.60 1.39 -0.11; Rh(s) -1.11 -1.04 -0.11"}}, "notes": ["No barrier was sought between the gas and its adsorbed state."], "run_times": ["a search for a fragment's poses with the learned potential PET-MAD (66 atoms): 74 s on 16 vCPUs (AMD EPYC).", "a search for a step's saddles with the learned potential PET-MAD (66 atoms): 482 s on 16 vCPUs (Intel Xeon).", "rev-vdW-DF2 search for a saddle and its ends in our DFT code, with the learned potential PET-MAD choosing the steps (66 atoms): 339 s on 16 vCPUs (AMD EPYC).", "rev-vdW-DF2 relaxation of a slab in our DFT code (64 atoms): 21 s on 16 vCPUs (AMD EPYC).", "rev-vdW-DF2 single point on a slab in our DFT code, with a search for lower electronic states, 3 runs (64 to 66 atoms): 12 to 164 s each on 16 vCPUs (AMD EPYC).", "r²SCAN+rVV10 single point on a slab in our DFT code, with a search for lower electronic states, 2 runs (64 to 66 atoms): 72 to 155 s each on 16 vCPUs (AMD EPYC).", "optB88-vdW single point on a slab in our DFT code, with a search for lower electronic states, 2 runs (64 to 66 atoms): 21 to 54 s each on 16 vCPUs (AMD EPYC, Intel Xeon).", "RPBE single point on a slab in our DFT code, with a search for lower electronic states, 2 runs (64 to 66 atoms): 18 to 34 s each on 16 vCPUs (AMD EPYC, Intel Xeon).", "searches for saddles and their ends with a learned potential, and not DFT (66 atoms): 27 s on one shared H100.", "rev-vdW-DF2 force constants of an adsorbate by finite differences in our DFT code (66 atoms): 437 s on 16 vCPUs (Intel Xeon)."]}